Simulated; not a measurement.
{"formula": "C19H13ClO2", "space_group": "P2_1", "property": "band gap", "method": {"name": "HSE06, without phonons or spin–orbit coupling, but for the values that name the coupling", "program": "dft", "known_error": ""}, "notes": ["HSE06's band edges were sought on its k-mesh, at points where the ground state's bands lie at or near their edges, and where its own levels pointed to a narrower gap. So a place that symmetry doesn't fix is usually taken from those bands, and is only rough.", "Coordinates of k are in the reciprocal axes of the conventional cell."], "values": {"band_gap_eV": 3.43, "gap_type": "indirect", "valence_top_at": "zone-boundary point k = (0.5, 0.5, 0)", "conduction_bottom_at": "zone-boundary point k = (0.5, 0, 0)", "least_direct_gap_eV": 3.48, "least_direct_gap_at": "near k = (0.43, 0.33, −0.24)", "band_gap_with_spin_orbit_eV": 3.43}, "structure": {"cell": {"a": 5.92, "b": 8.123, "c": 14.251, "beta": 98.15}, "sites": [["C", "2a", 0.0164, 0.0049, 0.1429], ["C", "2a", 0.0564, 0.3656, 0.6828], ["C", "2a", 0.0772, 0.6929, 0.4521], ["C", "2a", 0.0514, 0.0959, 0.0561], ["C", "2a", 0.0859, 0.2957, 0.5946], ["C", "2a", 0.1461, 0.8286, 0.2775], ["C", "2a", 0.1853, 0.54, 0.8175], ["C", "2a", 0.1774, 0.8992, 0.1896], ["C", "2a", 0.2207, 0.4715, 0.7332], ["C", "2a", 0.2297, 0.964, 0.7449], ["C", "2a", 0.218, 0.0922, 0.9018], ["C", "2a", 0.2491, 0.0558, 1.0047], ["C", "2a", 0.2771, 0.6565, 0.413], ["C", "2a", 0.3107, 0.7229, 0.3274], ["C", "2a", 0.3213, 0.3636, 0.2021], ["C", "2a", 0.34, 0.8774, 0.6807], ["C", "2a", 0.3406, 1, 0.8355], ["C", "2a", 0.4333, 0.4505, 0.1388], ["C", "2a", 0.4368, 0.3274, 0.2915], ["H", "2a", 0.052, 0.6378, 0.5192], ["H", "2a", 0.0556, 0.0047, 0.7236], ["H", "2a", 0.0528, 0.1432, 0.8729], ["H", "2a", 0.1457, 0.3259, 0.1829], ["H", "2a", 0.2403, 0.3234, 0.5646], ["H", "2a", 0.254, 0.8504, 0.6101], ["H", "2a", 0.3078, 0.6244, 0.8554], ["H", "2a", 0.3318, 0.8686, 0.1605], ["H", "2a", 0.3678, 0.9585, 0.0298], ["H", "2a", 0.3745, 0.4993, 0.7028], ["H", "2a", 0.3441, 0.4806, 0.0692], ["H", "2a", 0.404, 0.5751, 0.4506], ["H", "2a", 0.4636, 0.6943, 0.2968], ["O", "2a", 0.0756, 0.7091, 0.9732], ["O", "2a", 0.3501, 0.1982, 0.9679], ["Cl", "2a", 0.2948, 0.2192, 0.3709]], "relaxed_in": "r²SCAN+rVV10", "starting_structure": "a measured one from the Crystallography Open Database"}, "ground_state": {"method": "r²SCAN+rVV10", "program": "dft", "energy_above_hull_meV_per_atom": 237, "band_gap_eV": 2.75, "magnetic_order": "none"}, "notes_on_the_results": {"notes": ["Spin–orbit coupling doesn't change the gap in r²SCAN on this structure, and so is taken not to change HSE06's.", "The remaining notes are on the crystal's structure and ground state.", "Its volume ends 8% smaller than in the measured structure from which it began. The calculation leaves out thermal and zero-point expansion."]}, "run_times": {"this_property": ["HSE06 single point with band energies (70 atoms, 16 k-points, bands at 5 k-points): 93 s on 32 vCPUs (Intel Xeon).", "r²SCAN single point, 2 runs (70 atoms): 8 s (16 k-points) and 19 s (60 k-points) on 16 vCPUs (AMD EPYC).", "r²SCAN single point with band energies, 3 runs (70 atoms, 16 k-points): from 15 s (bands at 15 k-points) to 40 s (bands at 47 k-points) on 16 vCPUs (AMD EPYC), summing to 79 s.", "r²SCAN+SOC single point with band energies (70 atoms, 16 k-points, with a search for the band edges over many further k-points): 1.9 min on 16 vCPUs (AMD EPYC).", "Together these used 1.8 vCPU-hours.", "Of these, the runs added for a study of the band edges with spin–orbit coupling (methods run: r²SCAN, r²SCAN+SOC) used 58 vCPU-minutes.", "A calculation may also rest on runs that weren't added for it."]}}